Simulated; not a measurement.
{"formula": "TiO2", "space_group": "I4_1/amd", "property": "point defect", "of": {"defect": "interstitial Ag"}, "method": {"name": "r²SCAN supercell at one k-point, searched from several starting structures in PBEsol, corrected for its size, and set against HSE06's band edges, with the energies of the states that are stable or nearly so from a larger supercell of 144 atoms", "program": "VASP 6.6.1, with our DFT code for the band edges and the permittivity, and pydefect 0.10.1 for the correction", "known_error": "Twenty-nine levels of Ti to Cu, nearly all in tetrahedral semiconductors, were 0.2 eV from measured ones on average, but both in gaps of over 3.5 eV were 0.8 too high; formation energies were 0.5 eV off for Schottky and Frenkel pairs, nearly all in halides, and a like calculation of neutral oxygen vacancies was 0.8 eV off; those tests had no larger supercell and no 4d or 5d guest."}, "notes": ["Charges from +3 to −1 were calculated, in a supercell of 72 atoms whose images lie 9.6 Å apart. There, at one mean-value k-point, away from Γ, VASP relaxed 14 defect structures with PBEsol, and then, with r²SCAN, the best at each charge that the defect held. A relaxation stops, often at its first step in the second functional, once it is predicted to gain under 4 meV more in the first or 8 meV in the second, and that gain is counted. One that runs out of steps may have up to 50 meV left. The size correction (after Kumagai and Oba) uses a static permittivity of 27 to 57 by axis.", "Where Ag has a partly filled d or f shell, its levels are less sure, since r²SCAN misplaces such a shell.", "The remaining notes are on the crystal's structure and ground state.", "The gap in r²SCAN is typically 20 to 30% too narrow, by our tests."], "caution": "Some of these results are doubtful; see the notes after them.", "values": {"host_band_gap_eV": 3.64, "stable_charges": [3, 2, 1, 0], "further_charges_may_be_stable": true, "transition_levels": [{"charges": "+3/+2", "above_valence_band_eV": 1.68, "below_conduction_band_eV": 1.96}, {"charges": "+2/+1", "above_valence_band_eV": 1.95, "below_conduction_band_eV": 1.69}, {"charges": "+1/0", "above_valence_band_eV": null, "below_conduction_band_eV": null}], "formation_energy_with_fermi_level_at_valence_band_top_eV": {"+3": -3.48, "+2": -1.8, "+1": 0.15, "0": null}, "formation_energy_with_fermi_level_in_mid_gap_eV": 1.84, "growth_for_these_energies": {"favours_the_defect": "most", "chemical_potentials_from_elements_at_0_K_eV": {"Ag": 0.0}, "in_equilibrium_with": ["elemental Ag"]}, "unpaired_electrons": {"+3": 0, "+2": 1, "+1": 0}, "capture_of_a_carrier": {"charge_before": 1, "captures": "hole", "zero_phonon_line_eV": 1.95, "relaxation_energy_eV": 0.9, "mean_phonon_energy_meV": 62, "huang_rhys_factor": 14.6, "classical_barrier_to_nonradiative_capture_eV": 0.3, "emission_peak_if_radiative_eV": 1.05, "emission_width_at_300_K_eV": 0.61}}, "structure": {"origin_choice": 2, "cell": {"a": 3.778, "c": 9.583}, "sites": [["Ti", "4a", 0, 0.75, 0.125], ["O", "8e", 0, 0.25, 0.0823]], "relaxed_in": "r²SCAN", "starting_structure": "a measured one from the Crystallography Open Database"}, "ground_state": {"method": "r²SCAN", "program": "our DFT code", "energy_above_hull_meV_per_atom": 0, "magnetic_order": "none"}, "notes_on_the_results": {"notes": ["Aligned by the mean electrostatic potential, HSE06's valence-band top lies 0.63 eV below r²SCAN's, and its conduction-band bottom 0.49 eV above r²SCAN's, whose gap is 2.51 eV with the supercell's settings. Unless it is said below, a deep level stays put while those edges move, so its depth changes by that edge's shift.", "With r²SCAN, VASP also relaxed the states that are stable or nearly so in a larger supercell, of 144 atoms whose images lie 12.2 Å apart, and corrected them likewise. That changed their energies by +0.01 eV at +3, 0.00 eV at +2 and −0.03 eV at +1. The results include those changes, while the structures, the relaxation that follows a capture and any other state's energy are the first cell's. Counting from the valence-band top, the first cell alone gave (+3/+2) at 1.69 eV; (+2/+1) at 1.98 eV; (+1/0) not settled.", "The level (+1/0) isn't settled: at a charge of 0, its electron might trap itself in so polar a crystal, and no distortion that would trap it was calculated. It isn't known whether the defect can turn negative.", "At a charge of +1, it has 4 O at 2.17 to 2.20 Å. At a charge of +2, with one unpaired electron and 39% of the atoms' spin on one Ag, it has 4 O at 2.08 Å. At a charge of +3, it has 4 O at 1.97 Å.", "At a charge of +1 the defect can capture a hole from the valence-band top, which frees 1.95 eV. The atoms then move, by 1.3 amu^½ Å in mass-weighted distance, and give 0.90 eV to phonons, so the emission peaks at 1.05 eV. Of that relaxation, 0.33 eV is the correction for the cell's size, mostly for the ions' polarisation beyond it. The motion and its forces are only those within the cell. By the forces that set off that motion, the phonons' mean energy is 62 meV, and so the Huang–Rhys factor is 15. That makes the band 0.56 eV wide at half its height in the cold, and 0.61 eV at 300 K. The two states' parabolas cross 0.30 eV up, which is the classical barrier to capture without light. Any error in HSE06's gap passes into these energies. Stiff modes rule the phonons' mean energy, so the Huang–Rhys factor is a lower bound. This isn't the light of a transition within Ag's own d or f shells, which wasn't calculated. The hole is taken from its band's edge, though by this method it first traps itself in this crystal, by 0.35 eV, which would lower the zero-phonon line by as much. In our tests in GaN, this method's emission peaks were 0.15 to 0.9 eV too low.", "These further numbers aren't settled. With a calculated band mass of 0.63 free-electron masses, a hydrogen-like model would bind the electron at a charge of 0 by under 0.01 eV.", "These numbers aren't settled, and are only for information. With the Fermi level at the valence-band top, the formation energy came out at 3.78 eV or less at a charge of 0. A bound isn't a run's energy, but that of the next charge with a weakly bound carrier added.", "With the Fermi level less than 1.16 eV above the valence-band top its energy is below zero, so it would form until it had pushed the Fermi level back.", "No charge more positive than +3 was calculated, though it may reach one, so a level may be missing, and the formation energy too high. Each charge's spin was chosen at a k-point that splits degenerate levels, and in PBEsol unless another came close there, so a higher one may be the true one. Only its likeliest places were calculated, so a lower one may have been missed. Only the nearest neighbours are listed, so longer bonds may be left out. In such a compound of Ti, HSE06's gap may be too wide as well as too narrow, and the levels' depths err with it. The edges' error also passes into the formation energies of charged states, and of those with a shallow or localised carrier.", "The functionals r²SCAN, HSE06 and DD-RSH-CAM agree that this defect can turn positive (a donor level), and that it is stable at a charge of +3, +2, +1 and 0. A level counts here however deep it is, and needn't dope the crystal. Further charges may be stable in each. Of the levels that can be compared, (+3/+2) differs most: r²SCAN, HSE06 and DD-RSH-CAM put it 46%, 46% and 41% of the way up their gaps, and differ by 5% of the gap. Levels that aren't settled in r²SCAN, HSE06 or DD-RSH-CAM are left out of this comparison, and the functionals may differ more on those. These results aren't independent: each hybrid starts from r²SCAN's structures and spins and tries no other charge, and r²SCAN takes HSE06's band edges.", "Across a series of dopants between the atoms in this crystal, r²SCAN, HSE06 and DD-RSH-CAM mostly agree on the trend of the levels that all three give as values. Among 14 dopants, 55 pairs of those levels have the same charges and lie at least 5% of the gap apart in some functional, and all three put 48 of these pairs in the same order. That leaves out any level that one of them doesn't settle, on which they may agree less. On whether a dopant can turn positive, negative, both or neither anywhere in the gap, they agree for 9 of the 9 whose stable charges all three give."]}, "run_times": {"this_property": ["Our DFT code, r²SCAN single point (6 atoms, 147 k-points): 3 s on 4 vCPUs (AMD EPYC).", "Our DFT code, HSE06 single point with band energies (6 atoms, 147 k-points, bands at 5 k-points): 23 s on 16 vCPUs (AMD EPYC).", "Our DFT code, r²SCAN single point with band energies (6 atoms, 243 k-points, bands at 4 k-points): 7 s on 4 vCPUs (AMD EPYC).", "Our DFT code, r²SCAN DFPT Γ-point phonons, permittivity and Born charges with their ground state (6 atoms, 200 k-points, further k-points of its own for the field's response): 23 s on 4 vCPUs (Intel Xeon).", "pydefect, finite-size charge corrections, 21 runs: 2 to 3 s each on 4 vCPUs (AMD EPYC), summing to 51 s.", "Its runs, timed or not, include those on the perfect crystal, and any on an element, but not those behind its hull of competing phases."]}}